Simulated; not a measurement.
{"material": "amorphous Al₄₉Si₂₈Hf₂₃ oxide", "nominal_atomic_percent": {"Al": 17.79, "Hf": 8.35, "O": 63.7, "Si": 10.16}, "how_its_cells_were_made": "The learned potential PET-MAD-S 1.6 cooled 6 melts of about 101 atoms (starting temperature 3900 to 4500 K) at 86 to 98 K/ps, with its pressure corrected to DFT's, to 45% of their starting temperature, and then to 300 K in a few ps. VASP, in r²SCAN+rVV10 without spin, then relaxed each glass's atoms and volume at 0 K. Springs kept the hot anions from pairing. So fast a quench leaves more disorder than a real glass has, and the composition may really crystallise or unmix.", "cell": "Number 5 of 6. One cell's values scatter about the glass's.", "atoms_in_the_cell": {"Al": 18, "Hf": 8, "O": 63, "Si": 10}, "structure": {"method": "A learned potential's quench, last relaxed in r²SCAN+rVV10 by our DFT code.", "cubic_cell_side_angstrom": 10.725, "positions_angstrom": {"Al": [[7.47, 3.89, 6.0], [1.07, 7.8, 4.49], [0.47, 6.79, 1.54], [2.83, 4.24, 6.95], [9.05, 7.64, 3.06], [0.44, 3.75, 8.91], [6.45, 2.9, 9.2], [8.55, 6.56, 5.55], [5.16, 2.97, 6.2], [7.12, 1.78, 4.16], [2.91, 5.61, 2.59], [1.8, 7.35, 7.69], [7.12, 1.0, 7.16], [9.16, 8.77, 0.03], [1.44, 3.23, 3.95], [6.13, 10.39, 9.77], [3.89, 0.93, 7.2], [4.13, 7.6, 3.87]], "Hf": [[7.04, 10.13, 1.86], [0.07, 0.54, 3.21], [8.35, 5.34, 0.0], [0.22, 4.95, 5.88], [3.52, 10.18, 1.5], [9.28, 1.15, 9.99], [10.04, 1.47, 6.39], [9.14, 4.58, 3.15]], "O": [[3.54, 1.26, 2.27], [0.51, 1.89, 4.73], [10.38, 10.16, 10.22], [8.98, 4.48, 5.32], [1.65, 5.65, 7.21], [6.79, 6.0, 0.98], [8.55, 3.77, 1.35], [1.73, 8.3, 6.17], [4.53, 6.42, 2.44], [9.48, 0.04, 4.72], [10.6, 2.52, 9.98], [3.19, 7.6, 8.59], [8.22, 6.24, 3.73], [6.54, 3.24, 7.37], [9.16, 6.26, 7.26], [8.05, 1.95, 5.8], [0.5, 10.7, 6.87], [6.68, 1.55, 2.36], [2.67, 2.74, 0.26], [0.21, 8.11, 0.42], [3.77, 9.07, 3.03], [5.49, 1.13, 6.38], [6.94, 5.7, 6.04], [6.17, 8.34, 2.08], [8.86, 1.22, 8.08], [9.62, 6.03, 1.63], [1.97, 4.06, 5.39], [1.14, 2.21, 2.42], [8.45, 8.33, 4.75], [5.37, 10.47, 0.67], [0.11, 7.77, 3.0], [0.28, 4.54, 3.7], [4.81, 3.34, 9.61], [1.87, 5.91, 1.3], [6.21, 3.25, 4.78], [8.56, 2.6, 3.37], [2.5, 9.53, 10.59], [4.94, 7.29, 5.36], [7.61, 1.93, 0.1], [7.67, 10.11, 6.6], [7.1, 10.55, 4.0], [10.29, 5.27, 9.41], [2.27, 3.67, 8.68], [5.57, 6.79, 8.0], [4.49, 4.87, 6.5], [2.51, 6.77, 3.95], [1.15, 10.32, 1.74], [8.78, 7.29, 9.78], [0.31, 7.74, 8.46], [6.39, 1.1, 8.82], [3.06, 10.52, 6.24], [5.29, 9.26, 8.81], [4.87, 7.4, 10.62], [2.92, 3.81, 2.83], [9.21, 0.89, 1.69], [1.15, 9.79, 4.39], [3.53, 2.6, 6.68], [7.61, 4.17, 9.48], [8.71, 8.85, 1.81], [3.43, 1.19, 8.9], [10.64, 3.31, 7.23], [7.75, 9.92, 10.48], [10.5, 6.77, 5.25]], "Si": [[8.08, 2.2, 1.71], [2.65, 2.5, 1.82], [4.71, 7.77, 9.0], [5.44, 6.23, 6.48], [9.86, 6.69, 8.63], [1.62, 9.95, 5.98], [8.13, 9.88, 5.11], [0.97, 9.55, 0.29], [5.61, 7.03, 1.29], [3.36, 2.68, 9.51]]}}, "density": {"method": "The volume that VASP's r²SCAN+rVV10 gave after the learned potential's quench.", "known_error": "It was 4% from the measured density (root mean square) in 45 oxide glasses and dense films.", "g_per_cm3": 4.31}, "thermal_conductivity": {"method": "Calculated by the harmonic theory of Allen and Feldman, in r²SCAN+rVV10 without spin, by our plane-wave PAW DFT code. That relaxed the cell's atoms again at its volume, to 0.003 eV/Å, and found its force constants by perturbation theory, at 500 eV and Γ. They were interpolated to 4×4×4 wavevectors, with the long-ranged forces of the Born charges. A mode's diffusivity sums its couplings to the others by the heat flux, and we gave that sum's delta function a Gaussian's standard deviation of 1.5 meV, which is four spacings of the lower half of the modes. The modes have Bose–Einstein statistics, and the structure is frozen at every temperature. Anharmonicity, the long free paths of sound waves, any electrons' heat and a film's interfaces are left out.", "known_error": "It usually reads low, and it failed its check on films. For about 55 bulk oxide glasses at room temperature, it gave a median 0.8 of the measured value, and 0.65 to 1.1 for eight in ten. About a quarter of those were measured as diffusivities, which we multiplied by our own heat capacities. For 19 oxide and nitride films the median was 0.8 too, but that range was 0.5 to 1.6, and it predicted the changes between one laboratory's films no better than assuming none. In–Zn and In–Ga–Zn oxides read 0.45 to 0.75, and no oxide of Hf or Zr could be checked. Other temperatures are nearly unchecked, and the cold values can be much lower still, as Si₃N₄'s was at 100 K.", "at_300_k_w_per_m_k": 0.816, "along_x_y_and_z_at_300_k_w_per_m_k": [0.783, 0.783, 0.882], "by_temperature_w_per_m_k": {"100 K": 0.365, "150 K": 0.525, "200 K": 0.65, "250 K": 0.744, "300 K": 0.816, "400 K": 0.911, "500 K": 0.969, "600 K": 1.0}}, "dielectric_response": {"method": "Perturbation theory in r²SCAN+rVV10 by our DFT code, on a shifted 2×2×2 mesh, with the ions' part from the harmonic modes at Γ. One soft mode can dominate that part in a cell.", "known_error": "These weren't themselves checked against measurements. In 356 oxide cells both constants were a median 2% above those of a method in VASP, whose static constant erred by about 25% against measured oxides. That one was 1.6 to 1.8 times too high for five of nine films with much La or Zr, and only 0.4 to 0.6 of the four highest measured constants, those of Nb₂O₅, SrTa₂O₆, LaLuO₃ and a bismuth borate.", "electronic_dielectric_constant": 2.86, "static_dielectric_constant": 8.91, "mean_born_charges_e": {"Al": 2.82, "Hf": 4.31, "O": -1.88, "Si": 3.31}}, "run_times": ["r²SCAN+rVV10 relaxation, perturbation theory with a field and Allen–Feldman sums in our DFT code (99 atoms): 458 s on 16 vCPUs (AMD EPYC)."]}